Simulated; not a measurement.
{"material": "amorphous P₀.₈Ti₀.₂O₂.₄ on Si", "family": "amorphous insulators on silicon, germanium and other cubic channels", "design": {"channel": "Si", "host": "P", "guest": "Ti", "share": 0.2, "nitrogen": 0}, "what": "one periodic stack of amorphous P₀.₈Ti₀.₂O₂.₄ and Si(001), with two interfaces", "formula": "Ti7O100P28Si88", "method": "A stack is periodic, with two abrupt interfaces on Si(001), and has no native oxide, interlayer, hydrogen or fixed charge. The insulator has just enough extra anions to take the electrons of the faces' cut bonds. The insulator was melted and quenched between the faces by the learned potential PET-MAD, with every mass set to 25 u, under restraints that keep the channel whole, its back bonds free of anions, the anions apart and the film unpolarised. Then r²SCAN relaxed it for up to about eight steps at one k-point, with the channel's inner planes held, and lined up the two sides by the potentials at their atoms. The insulator's edges are medians over 6 cells of the glass alone, which PET-MAD quenched and r²SCAN relaxed. They are from PBE0 with 1/ε∞ of exact exchange, in one snapshot of PET-MAD's zero-point and 300 K vibrations. The channel's edges are HSE06's at r²SCAN's lattice, with the valence edge raised as spin–orbit coupling raises r²SCAN's. The code is our DFT code, but for the channel's lattice and spin–orbit shift and the glass's ε∞, which are VASP's.", "check_against_measurements": {"summary": "This method failed its check, against internal photoemission from one group on 12 channels and photoemission from seven groups on silicon. Between channels, a change in the insulator's conduction edge over the channel's valence edge was 0.68 eV off (root mean square), where 0.5 was allowed and predicting no change gives 0.70. A change of insulator was 0.69 eV off for electrons, against 0.64, and 0.87 for holes, against 0.92. Without silica, both were about twice as far off as predicting no change. Against internal photoemission, the conduction edges of insulators other than silica lay 0.5 eV too low on silicon, on average, and 0.5 eV too high on germanium. Barriers for holes were 0.7 eV too high on average, and Al₂O₃'s and HfO₂'s on silicon 0.9 to 2.3 eV too high. Nine of the alloy channels weren't compared, SiGe among them. The channel's gap, which the barrier for electrons subtracts, is unchecked, as are the density, the permittivity and the bonds.", "properties": {}}, "caveats": ["The potential feels no long-range field, and it sets where the ions near the interface end up, and so the interface's dipole. Melting eight pairs again in r²SCAN moved their mean barriers by up to 0.7 eV, and the standard errors leave that out.", "A stack has a gap if r²SCAN gives it over 0.3 eV at its one k-point. The others are averaged in, and the mean is unsound if they are the majority.", "By our own rule, a cell is partly crystallised if its cations' strongest Bragg peak is over half a perfect crystal's. Glassy ones have 0.15 to 0.4 of it, and some lie between.", "The hybrid's gaps of these glasses can miss those of real films by about 2 eV either way. Silica's is 9.9 eV against a measured 8.9 (Afanas'ev and Stesmans, 2000)."], "this_stack": {"electron_barrier_ev": null, "hole_barrier_ev": null, "r2scan_gap_at_one_k_point_ev": 0.06}, "mean_of_all_stacks": {"electron_barrier_ev": null, "hole_barrier_ev": null, "percent_with_a_gap": 0.0}, "partly_crystallised": false, "strongest_bragg_peak_of_the_cations": 0.308, "mean_atom_of_the_channel_faces": {"bonds_to_insulator_anions": 2.188, "bonds_to_insulator_cations": 0.0, "bonds_along_the_face": 0.0, "share_with_under_four_bonds": 0.0}, "largest_force_left_ev_angstrom": 0.401, "quench_ps": 13.8, "structure_from_learned_potential": {"lattice_angstrom": [[10.88, 0.0, 0.0], [0.0, 10.88, 0.0], [0.0, 0.0, 37.624]], "sites_fractional": [["Si", 0.9897, 0.9669, 0.3583], ["Si", 0.2256, 0.2525, 0.3607], ["Si", 0.0268, 0.5241, 0.3685], ["Si", 0.2258, 0.7353, 0.3583], ["Si", 0.5192, 0.0191, 0.3593], ["Si", 0.7249, 0.221, 0.3626], ["Si", 0.5245, 0.5037, 0.3619], ["Si", 0.7853, 0.7654, 0.3602], ["Si", 0.1129, 0.3835, 0.3248], ["Si", 0.3694, 0.1294, 0.3272], ["Si", 0.1273, 0.8712, 0.3203], ["Si", 0.3796, 0.6222, 0.3282], ["Si", 0.6213, 0.3613, 0.3247], ["Si", 0.8785, 0.1229, 0.3282], ["Si", 0.6276, 0.8693, 0.3272], ["Si", 0.8859, 0.6232, 0.3225], ["Si", 0.9955, 0.2499, 0.2899], ["Si", 0.2528, 0.0038, 0.2889], ["Si", 0.9997, 0.7487, 0.2862], ["Si", 0.252, 0.4999, 0.2903], ["Si", 0.4936, 0.2462, 0.2886], ["Si", 0.7515, 0.9989, 0.2905], ["Si", 0.4997, 0.7488, 0.2904], ["Si", 0.7494, 0.4973, 0.29], ["Si", 0.125, 0.125, 0.253], ["Si", 0.375, 0.375, 0.253], ["Si", 0.125, 0.625, 0.253], ["Si", 0.375, 0.875, 0.253], ["Si", 0.625, 0.125, 0.253], ["Si", 0.875, 0.375, 0.253], ["Si", 0.625, 0.625, 0.253], ["Si", 0.875, 0.875, 0.253], ["Si", 0.0, 0.0, 0.2169], ["Si", 0.25, 0.25, 0.2169], ["Si", 0.0, 0.5, 0.2169], ["Si", 0.25, 0.75, 0.2169], ["Si", 0.5, 0.0, 0.2169], ["Si", 0.75, 0.25, 0.2169], ["Si", 0.5, 0.5, 0.2169], ["Si", 0.75, 0.75, 0.2169], ["Si", 0.125, 0.375, 0.1807], ["Si", 0.375, 0.125, 0.1807], ["Si", 0.125, 0.875, 0.1807], ["Si", 0.375, 0.625, 0.1807], ["Si", 0.625, 0.375, 0.1807], ["Si", 0.875, 0.125, 0.1807], ["Si", 0.625, 0.875, 0.1807], ["Si", 0.875, 0.625, 0.1807], ["Si", 0.0, 0.25, 0.1446], ["Si", 0.25, 0.0, 0.1446], ["Si", 0.0, 0.75, 0.1446], ["Si", 0.25, 0.5, 0.1446], ["Si", 0.5, 0.25, 0.1446], ["Si", 0.75, 0.0, 0.1446], ["Si", 0.5, 0.75, 0.1446], ["Si", 0.75, 0.5, 0.1446], ["Si", 0.125, 0.125, 0.1084], ["Si", 0.375, 0.375, 0.1084], ["Si", 0.125, 0.625, 0.1084], ["Si", 0.375, 0.875, 0.1084], ["Si", 0.625, 0.125, 0.1084], ["Si", 0.875, 0.375, 0.1084], ["Si", 0.625, 0.625, 0.1084], ["Si", 0.875, 0.875, 0.1084], ["Si", 0.9947, 0.004, 0.0701], ["Si", 0.254, 0.2472, 0.0703], ["Si", 0.0069, 0.4958, 0.0739], ["Si", 0.2437, 0.7547, 0.0733], ["Si", 0.5014, 0.0022, 0.071], ["Si", 0.7508, 0.2472, 0.0735], ["Si", 0.499, 0.4999, 0.0716], ["Si", 0.7494, 0.754, 0.0703], ["Si", 0.1201, 0.3683, 0.0351], ["Si", 0.3919, 0.1354, 0.0333], ["Si", 0.13, 0.883, 0.0345], ["Si", 0.362, 0.6241, 0.0384], ["Si", 0.6289, 0.3709, 0.0377], ["Si", 0.8567, 0.1207, 0.0343], ["Si", 0.6215, 0.8795, 0.0316], ["Si", 0.8908, 0.628, 0.0392], ["Si", 0.973, 0.2598, 0.999], ["Si", 0.2832, 0.9875, 0.9995], ["Si", 0.0281, 0.7311, 0.0002], ["Si", 0.2217, 0.5183, 0.0003], ["Si", 0.539, 0.2705, 0.9856], ["Si", 0.6997, 0.0192, 0.9856], ["Si", 0.4641, 0.763, 0.002], ["Si", 0.7889, 0.4768, 0.0076], ["O", 0.6047, 0.7903, 0.7399], ["O", 0.4024, 0.4318, 0.9096], ["O", 0.7407, 0.4344, 0.6654], ["O", 0.9964, 0.2053, 0.6512], ["O", 0.8434, 0.3381, 0.606], ["O", 0.5625, 0.0058, 0.5736], ["O", 0.2474, 0.6149, 0.7492], ["P", 0.7635, 0.5613, 0.4005], ["P", 0.5891, 0.7241, 0.7731], ["O", 0.576, 0.7952, 0.8085], ["P", 0.966, 0.3335, 0.877], ["O", 0.6384, 0.9357, 0.9492], ["P", 0.4045, 0.8388, 0.4122], ["O", 0.8472, 0.2991, 0.7022], ["O", 0.6669, 0.5583, 0.3695], ["O", 0.6122, 0.1328, 0.5184], ["P", 0.4767, 0.393, 0.7893], ["O", 0.2841, 0.3486, 0.3903], ["O", 0.6646, 0.7148, 0.9267], ["O", 0.6867, 0.5808, 0.5064], ["Ti", 0.8944, 0.3464, 0.6547], ["P", 0.5581, 0.5233, 0.506], ["P", 0.4293, 0.4694, 0.4407], ["Ti", 0.6645, 0.634, 0.5567], ["O", 0.8406, 0.4457, 0.7923], ["O", 0.1431, 0.2108, 0.522], ["O", 0.3983, 0.4346, 0.757], ["O", 0.4947, 0.7395, 0.4108], ["O", 0.1799, 0.3191, 0.6276], ["O", 0.4467, 0.5871, 0.7107], ["O", 0.4553, 0.2555, 0.7964], ["O", 0.893, 0.3472, 0.4546], ["O", 0.2067, 0.0915, 0.654], ["O", 0.0698, 0.9691, 0.3955], ["P", 0.5209, 0.8712, 0.5567], ["O", 0.7785, 0.702, 0.4031], ["P", 0.1637, 0.4186, 0.6593], ["O", 0.8253, 0.8722, 0.9144], ["P", 0.7559, 0.4997, 0.8764], ["O", 0.1634, 0.3053, 0.6874], ["O", 0.4356, 0.3389, 0.451], ["O", 0.1111, 0.6498, 0.3707], ["O", 0.3726, 0.9087, 0.8584], ["P", 0.1388, 0.2051, 0.6545], ["O", 0.8855, 0.5056, 0.3881], ["P", 0.7722, 0.3477, 0.5716], ["P", 0.7236, 0.3722, 0.7022], ["O", 0.8262, 0.3626, 0.8794], ["P", 0.445, 0.7035, 0.6838], ["O", 0.2273, 0.2826, 0.9223], ["O", 0.3758, 0.2201, 0.5134], ["O", 0.4482, 0.9602, 0.3939], ["O", 0.3927, 0.8619, 0.5474], ["P", 0.3739, 0.5785, 0.7468], ["O", 0.2857, 0.4537, 0.9649], ["P", 0.103, 0.0868, 0.4179], ["O", 0.7713, 0.0038, 0.5489], ["O", 0.8466, 0.991, 0.9706], ["O", 0.4651, 0.6435, 0.7742], ["O", 0.5797, 0.7672, 0.5792], ["O", 0.8442, 0.5983, 0.8808], ["O", 0.5744, 0.4061, 0.9679], ["O", 0.2793, 0.8066, 0.394], ["O", 0.6505, 0.4815, 0.9052], ["Ti", 0.6086, 0.5613, 0.951], ["O", 0.7866, 0.7611, 0.5466], ["P", 0.333, 0.3557, 0.9375], ["O", 0.9923, 0.209, 0.8903], ["O", 0.8185, 0.8917, 0.4901], ["O", 0.0236, 0.4557, 0.6569], ["Ti", 0.5074, 0.4722, 0.8676], ["O", 0.6086, 0.872, 0.5212], ["P", 0.7572, 0.8771, 0.524], ["O", 0.5306, 0.6806, 0.6551], ["O", 0.8232, 0.3298, 0.5362], ["O", 0.4818, 0.6507, 0.8673], ["Ti", 0.5128, 0.2302, 0.488], ["P", 0.4855, 0.1854, 0.8357], ["O", 0.4125, 0.2599, 0.9585], ["O", 0.6212, 0.1178, 0.3733], ["O", 0.9611, 0.7926, 0.9636], ["O", 0.518, 0.294, 0.8602], ["O", 0.7439, 0.489, 0.7309], ["O", 0.243, 0.0603, 0.429], ["P", 0.7366, 0.4898, 0.7721], ["Ti", 0.1381, 0.1243, 0.9299], ["O", 0.2985, 0.0933, 0.5638], ["O", 0.6824, 0.207, 0.5782], ["O", 0.3721, 0.8719, 0.9871], ["O", 0.1795, 0.3097, 0.4511], ["O", 0.1252, 0.6254, 0.9858], ["O", 0.3631, 0.8833, 0.4505], ["P", 0.2009, 0.3976, 0.4231], ["O", 0.4469, 0.0941, 0.4583], ["O", 0.5546, 0.3862, 0.5091], ["O", 0.292, 0.5112, 0.4356], ["O", 0.4873, 0.4861, 0.4039], ["O", 0.3531, 0.1434, 0.8462], ["O", 0.6097, 0.3104, 0.7121], ["O", 0.6133, 0.4103, 0.7805], ["O", 0.718, 0.4851, 0.4317], ["O", 0.7748, 0.2871, 0.3985], ["P", 0.6803, 0.8476, 0.9194], ["O", 0.2509, 0.519, 0.6629], ["O", 0.6961, 0.4733, 0.5749], ["O", 0.4998, 0.5905, 0.5373], ["O", 0.6211, 0.8825, 0.8843], ["O", 0.2284, 0.0515, 0.9639], ["O", 0.575, 0.0879, 0.8304], ["O", 0.8792, 0.3746, 0.9887], ["O", 0.0223, 0.978, 0.9271], ["P", 0.3289, 0.0225, 0.4615], ["O", 0.8751, 0.8792, 0.3687], ["Ti", 0.5051, 0.807, 0.8536], ["P", 0.7729, 0.3278, 0.4395], ["P", 0.9196, 0.9111, 0.9441], ["O", 0.124, 0.177, 0.3848], ["O", 0.4875, 0.5585, 0.4686], ["O", 0.7461, 0.5714, 0.9761], ["P", 0.2586, 0.1508, 0.5308], ["O", 0.6642, 0.2654, 0.4555], ["O", 0.4936, 0.6638, 0.9707], ["O", 0.4361, 0.4681, 0.8214], ["O", 0.2636, 0.0222, 0.4962], ["O", 0.668, 0.4901, 0.8447], ["O", 0.0333, 0.204, 0.9634], ["O", 0.0131, 0.1181, 0.4444], ["O", 0.6296, 0.1513, 0.9766], ["O", 0.3618, 0.8008, 0.6941], ["P", 0.6581, 0.0943, 0.5547], ["O", 0.0499, 0.4248, 0.8631], ["P", 0.266, 0.0148, 0.853], ["O", 0.0915, 0.4611, 0.4057], ["O", 0.6958, 0.6269, 0.7814], ["O", 0.2237, 0.0506, 0.892]]}, "structure_after_r2scan": {"lattice_angstrom": [[10.88, 0.0, 0.0], [0.0, 10.88, 0.0], [0.0, 0.0, 37.624]], "sites_fractional": [["Si", 0.9902, 0.9685, 0.3574], ["Si", 0.2293, 0.2587, 0.3598], ["Si", 0.0277, 0.5285, 0.368], ["Si", 0.2257, 0.7393, 0.3589], ["Si", 0.5218, 0.0208, 0.3608], ["Si", 0.7249, 0.2239, 0.3631], ["Si", 0.5246, 0.5036, 0.3651], ["Si", 0.7854, 0.7708, 0.3608], ["Si", 0.1147, 0.3874, 0.3244], ["Si", 0.3703, 0.1284, 0.3281], ["Si", 0.1273, 0.8714, 0.3198], ["Si", 0.3813, 0.6239, 0.3302], ["Si", 0.619, 0.3625, 0.3257], ["Si", 0.8788, 0.126, 0.3285], ["Si", 0.628, 0.8723, 0.3275], ["Si", 0.8843, 0.6252, 0.3234], ["Si", 0.997, 0.2514, 0.2898], ["Si", 0.2534, 0.0043, 0.2888], ["Si", 0.999, 0.7482, 0.2863], ["Si", 0.2544, 0.503, 0.2905], ["Si", 0.4938, 0.246, 0.2889], ["Si", 0.7529, 0.0007, 0.2905], ["Si", 0.5005, 0.7493, 0.2909], ["Si", 0.7486, 0.4982, 0.2904], ["Si", 0.125, 0.125, 0.253], ["Si", 0.375, 0.375, 0.253], ["Si", 0.125, 0.625, 0.253], ["Si", 0.375, 0.875, 0.253], ["Si", 0.625, 0.125, 0.253], ["Si", 0.875, 0.375, 0.253], ["Si", 0.625, 0.625, 0.253], ["Si", 0.875, 0.875, 0.253], ["Si", 0.0, 0.0, 0.2169], ["Si", 0.25, 0.25, 0.2169], ["Si", 0.0, 0.5, 0.2169], ["Si", 0.25, 0.75, 0.2169], ["Si", 0.5, 0.0, 0.2169], ["Si", 0.75, 0.25, 0.2169], ["Si", 0.5, 0.5, 0.2169], ["Si", 0.75, 0.75, 0.2169], ["Si", 0.125, 0.375, 0.1807], ["Si", 0.375, 0.125, 0.1807], ["Si", 0.125, 0.875, 0.1807], ["Si", 0.375, 0.625, 0.1807], ["Si", 0.625, 0.375, 0.1807], ["Si", 0.875, 0.125, 0.1807], ["Si", 0.625, 0.875, 0.1807], ["Si", 0.875, 0.625, 0.1807], ["Si", 0.0, 0.25, 0.1446], ["Si", 0.25, 0.0, 0.1446], ["Si", 0.0, 0.75, 0.1446], ["Si", 0.25, 0.5, 0.1446], ["Si", 0.5, 0.25, 0.1446], ["Si", 0.75, 0.0, 0.1446], ["Si", 0.5, 0.75, 0.1446], ["Si", 0.75, 0.5, 0.1446], ["Si", 0.125, 0.125, 0.1084], ["Si", 0.375, 0.375, 0.1084], ["Si", 0.125, 0.625, 0.1084], ["Si", 0.375, 0.875, 0.1084], ["Si", 0.625, 0.125, 0.1084], ["Si", 0.875, 0.375, 0.1084], ["Si", 0.625, 0.625, 0.1084], ["Si", 0.875, 0.875, 0.1084], ["Si", 0.0012, 0.9989, 0.0717], ["Si", 0.2546, 0.2472, 0.0706], ["Si", 0.005, 0.4966, 0.074], ["Si", 0.2456, 0.7526, 0.0732], ["Si", 0.5023, 0.0024, 0.0706], ["Si", 0.7493, 0.2467, 0.0736], ["Si", 0.4998, 0.4985, 0.072], ["Si", 0.7502, 0.7539, 0.0704], ["Si", 0.1209, 0.3694, 0.0362], ["Si", 0.3901, 0.1351, 0.0329], ["Si", 0.1311, 0.8804, 0.0345], ["Si", 0.3627, 0.6204, 0.0385], ["Si", 0.6289, 0.3712, 0.0378], ["Si", 0.8728, 0.1237, 0.0383], ["Si", 0.6216, 0.8768, 0.0315], ["Si", 0.8867, 0.6263, 0.039], ["Si", 0.9776, 0.2599, 0.0007], ["Si", 0.2835, 0.9833, 0.9996], ["Si", 0.0245, 0.73, 0.0014], ["Si", 0.2186, 0.5183, 0.0013], ["Si", 0.5289, 0.2608, 0.9878], ["Si", 0.6762, 0.0006, 0.9807], ["Si", 0.4648, 0.7574, 0.0022], ["Si", 0.788, 0.4736, 0.0071], ["O", 0.6101, 0.7929, 0.7407], ["O", 0.3987, 0.4312, 0.9121], ["O", 0.7724, 0.5009, 0.6635], ["O", 0.0285, 0.2601, 0.6527], ["O", 0.83, 0.3416, 0.609], ["O", 0.5378, 0.0223, 0.5675], ["O", 0.2257, 0.5928, 0.7403], ["P", 0.766, 0.5664, 0.4017], ["P", 0.5656, 0.7167, 0.7692], ["O", 0.5323, 0.7787, 0.8055], ["P", 0.9606, 0.323, 0.878], ["O", 0.6221, 0.9222, 0.945], ["P", 0.3986, 0.8448, 0.4147], ["O", 0.8326, 0.3236, 0.6931], ["O", 0.6702, 0.5536, 0.3708], ["O", 0.6407, 0.1405, 0.5177], ["P", 0.4627, 0.3876, 0.7856], ["O", 0.2914, 0.3529, 0.3897], ["O", 0.6627, 0.7015, 0.925], ["O", 0.6574, 0.6042, 0.5183], ["Ti", 0.9037, 0.3875, 0.6513], ["P", 0.5411, 0.5258, 0.5123], ["P", 0.4291, 0.4735, 0.4441], ["Ti", 0.6166, 0.639, 0.5682], ["O", 0.8206, 0.4429, 0.7902], ["O", 0.1743, 0.2616, 0.524], ["O", 0.381, 0.4226, 0.7536], ["O", 0.4809, 0.7395, 0.4176], ["O", 0.2015, 0.3757, 0.6237], ["O", 0.4151, 0.5498, 0.6998], ["O", 0.4374, 0.251, 0.7946], ["O", 0.8944, 0.3465, 0.4554], ["O", 0.2479, 0.162, 0.6575], ["O", 0.076, 0.9796, 0.3933], ["P", 0.5058, 0.8913, 0.547], ["O", 0.7721, 0.7083, 0.4034], ["P", 0.1709, 0.4798, 0.6523], ["O", 0.8189, 0.8662, 0.9145], ["P", 0.7417, 0.4789, 0.8739], ["O", 0.1914, 0.3839, 0.6838], ["O", 0.4331, 0.3438, 0.4554], ["O", 0.1101, 0.6558, 0.3717], ["O", 0.3609, 0.8967, 0.8602], ["P", 0.1696, 0.2679, 0.6543], ["O", 0.8916, 0.517, 0.3909], ["P", 0.748, 0.3556, 0.5757], ["P", 0.7205, 0.4164, 0.6934], ["O", 0.8192, 0.3481, 0.8803], ["P", 0.395, 0.6504, 0.666], ["O", 0.2226, 0.2799, 0.9226], ["O", 0.399, 0.2086, 0.5191], ["O", 0.4571, 0.9594, 0.3961], ["O", 0.398, 0.896, 0.5246], ["P", 0.354, 0.5615, 0.7368], ["O", 0.2788, 0.4486, 0.9663], ["P", 0.1046, 0.098, 0.4159], ["O", 0.7616, 0.0052, 0.5611], ["O", 0.8264, 0.9914, 0.9699], ["O", 0.4434, 0.6391, 0.7618], ["O", 0.5191, 0.7868, 0.5743], ["O", 0.8234, 0.5839, 0.8743], ["O", 0.5727, 0.394, 0.9689], ["O", 0.2777, 0.8175, 0.3936], ["O", 0.6381, 0.4685, 0.9036], ["Ti", 0.6037, 0.5486, 0.9502], ["O", 0.7497, 0.7591, 0.5654], ["P", 0.3273, 0.3522, 0.9386], ["O", 0.9902, 0.2031, 0.8939], ["O", 0.8622, 0.8683, 0.5133], ["O", 0.0339, 0.5112, 0.6499], ["Ti", 0.4919, 0.4594, 0.8665], ["O", 0.6278, 0.8794, 0.5223], ["P", 0.7637, 0.8699, 0.539], ["O", 0.4838, 0.6167, 0.6383], ["O", 0.806, 0.3489, 0.541], ["O", 0.47, 0.6367, 0.8676], ["Ti", 0.5241, 0.2331, 0.4896], ["P", 0.4562, 0.1781, 0.8334], ["O", 0.4051, 0.2549, 0.9593], ["O", 0.6233, 0.1199, 0.3752], ["O", 0.9469, 0.793, 0.9661], ["O", 0.466, 0.2859, 0.86], ["O", 0.7365, 0.5024, 0.7292], ["O", 0.2471, 0.0777, 0.4257], ["P", 0.7168, 0.4863, 0.7698], ["Ti", 0.1348, 0.1205, 0.9305], ["O", 0.2683, 0.0823, 0.5612], ["O", 0.6653, 0.2153, 0.5808], ["O", 0.3754, 0.869, 0.9879], ["O", 0.1829, 0.3095, 0.4493], ["O", 0.1219, 0.6252, 0.9865], ["O", 0.3492, 0.8994, 0.4511], ["P", 0.205, 0.4006, 0.4222], ["O", 0.4481, 0.1041, 0.4587], ["O", 0.5637, 0.3902, 0.5111], ["O", 0.2928, 0.5139, 0.4362], ["O", 0.4944, 0.4899, 0.408], ["O", 0.325, 0.1208, 0.8377], ["O", 0.5976, 0.3647, 0.6926], ["O", 0.5984, 0.3949, 0.773], ["O", 0.7236, 0.4914, 0.4335], ["O", 0.7768, 0.2951, 0.3982], ["P", 0.6749, 0.8329, 0.9159], ["O", 0.2522, 0.591, 0.6521], ["O", 0.6648, 0.4714, 0.5826], ["O", 0.4651, 0.5703, 0.5437], ["O", 0.6191, 0.8633, 0.8802], ["O", 0.229, 0.0447, 0.9636], ["O", 0.5569, 0.0904, 0.8322], ["O", 0.8797, 0.3694, 0.9901], ["O", 0.0128, 0.9764, 0.9298], ["P", 0.3248, 0.0418, 0.4601], ["O", 0.8782, 0.8813, 0.3705], ["Ti", 0.4888, 0.7916, 0.8523], ["P", 0.7747, 0.3339, 0.4395], ["P", 0.9079, 0.9095, 0.9453], ["O", 0.1199, 0.191, 0.3834], ["O", 0.4805, 0.5623, 0.4736], ["O", 0.7445, 0.5595, 0.9738], ["P", 0.2624, 0.1626, 0.5302], ["O", 0.664, 0.2718, 0.4546], ["O", 0.4972, 0.6582, 0.9712], ["O", 0.4346, 0.4687, 0.8172], ["O", 0.2466, 0.0602, 0.4923], ["O", 0.6515, 0.452, 0.8434], ["O", 0.0376, 0.1997, 0.9659], ["O", 0.0145, 0.1211, 0.4431], ["O", 0.6216, 0.1387, 0.9778], ["O", 0.3646, 0.7688, 0.6816], ["P", 0.6536, 0.1017, 0.5562], ["O", 0.0415, 0.4155, 0.8635], ["P", 0.2492, 0.9967, 0.8533], ["O", 0.0962, 0.463, 0.4046], ["O", 0.6612, 0.613, 0.7827], ["O", 0.2184, 0.0473, 0.8918]]}, "definitions": "The barrier for holes is the channel's valence edge less the insulator's, and that for electrons is the insulator's conduction edge less the channel's. By our own rule, the glass's valence edge passes over one filled level for every 20 anions, which in oxides usually puts it 0.2 to 0.7 eV under the highest, and with nitrogen can put it further. Its conduction edge passes over up to as many empty levels that are spread over fewer than ten atoms.", "notes_on_the_results": {"why_null": "Most of this design's stacks have no gap, so charge can cross their interfaces and pin the line-up. The mean barriers are left null, as are those of each stack with no gap."}, "run_times": ["r²SCAN and HSE06 on the channel's crystal in our DFT code (8 atoms): 26 s on 16 vCPUs (Intel Xeon).", "melt, quench and vibrations of the glass with PET-MAD, 6 runs (102 atoms): 965 to 1,821 s each on 4 vCPUs (AMD EPYC, Intel Xeon).", "r²SCAN relaxation of the glass in our DFT code, 6 runs (102 atoms): 288 to 1,166 s each on 16 vCPUs (AMD EPYC, Intel Xeon).", "levels of the glass in our DFT code, once with HSE06 and twice with dielectric-dependent PBE0, 6 runs (102 atoms): 188 to 646 s each on 16 vCPUs (AMD EPYC, Intel Xeon).", "melt and quench of the insulator on the channel with PET-MAD, 10 runs (223 atoms): 988 to 1,651 s each on 16 vCPUs (AMD EPYC).", "r²SCAN relaxation of the stack in our DFT code, 10 runs (223 atoms): 173 to 379 s each on 16 vCPUs (AMD EPYC, Intel Xeon)."]}